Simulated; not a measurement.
{"formula": "C22H32CdN12O10", "space_group": "P-1", "property": "Bader charges", "method": {"name": "r²SCAN+rVV10, with Bader's analysis of the density", "program": "our DFT code", "known_error": "In our tests on over 100 crystals, our DFT code's and VASP's mean charges of an element differed by 0.01 e in the median, and by about 0.3 e at most, in perchlorates, where our DFT code's match a calculation with all the electrons."}, "notes": ["Sites are numbered by element in the order of the structure's list, and are given only where an element's atoms differ by 0.05 e or more.", "A Bader charge is not an oxidation state: in a salt it's usually smaller, and in an alloy it also counts how the atoms share the space.", "Our own script averages the atoms' charges, and gives any maximum of the density on a bond between two like atoms of a non-metal or metalloid to those atoms.", "The remaining notes are on the crystal's structure and ground state.", "In a crystal of molecules, the gap in r²SCAN+rVV10 was typically 35 to 45% narrower than by G₀W₀ in our tests."], "values": {"mean_charges_e": {"Cd": 1.45, "C": 0.59, "O": -1.26, "N": -0.92, "H": 0.29}, "charges_of_unlike_sites_e": {"C1": 0.32, "C2": 1.93, "C3": 1.0, "C4": 0.56, "C5": -0.03, "C6": 0.5, "C7": 0.31, "C8": 1.43, "C9": -0.03, "C10": -0.01, "C11": 0.55, "N1": -1.33, "N2": -0.77, "N3": -0.17, "N4": -1.33, "N5": -1.24, "N6": -0.69, "H1": 0.63, "H2": 0.64, "H3": 0.06, "H4": 0.07, "H5": 0.62, "H6": 0.07, "H7": 0.08, "H8": 0.64, "H9": 0.12, "H10": 0.64, "H11": 0.1, "H12": 0.05, "H13": 0.64, "H14": 0.07, "H15": 0.06, "H16": 0.08}, "mean_basin_volumes_Å3": {"Cd": 14.4, "C": 8.5, "O": 17.3, "N": 13.1, "H": 4.5}}, "structure": {"cell": {"a": 8.479, "b": 8.82, "c": 10.583, "alpha": 107.53, "beta": 107.1, "gamma": 102.75}, "sites": [["Cd", "1a", 0, 0, 0], ["C", "2i", 0.1148, 0.7119, 0.4503], ["C", "2i", 0.1343, 0.2319, 0.4966], ["C", "2i", 0.1812, 0.5003, 0.666], ["C", "2i", 0.2277, 0.6039, 0.1109], ["C", "2i", 0.2928, 0.4942, 0.0347], ["C", "2i", 0.3578, 0.556, 0.6905], ["C", "2i", 0.3786, 0.1643, 0.4498], ["C", "2i", 0.4359, 0.4482, 0.621], ["C", "2i", 0.4431, 0.2725, 0.8754], ["C", "2i", 0.4622, 0.5557, 0.04], ["C", "2i", 0.478, 0.828, 0.193], ["O", "2i", 0.0343, 0.8758, 0.1658], ["O", "2i", 0.0377, 0.0899, 0.4084], ["O", "2i", 0.1055, 0.2583, 0.1863], ["O", "2i", 0.2719, 0.0279, 0.0099], ["O", "2i", 0.4086, 0.5168, 0.3625], ["N", "2i", 0.0697, 0.342, 0.5712], ["N", "2i", 0.1442, 0.6258, 0.7454], ["N", "2i", 0.2973, 0.7569, 0.8173], ["N", "2i", 0.3155, 0.7687, 0.1872], ["N", "2i", 0.3139, 0.2875, 0.5264], ["N", "2i", 0.4262, 0.7187, 0.7865], ["H", "2i", 0.0236, 0.3111, 0.2161], ["H", "2i", 0.0422, 0.9581, 0.256], ["H", "2i", 0.1332, 0.7688, 0.3749], ["H", "2i", 0.0981, 0.5574, 0.1111], ["H", "2i", 0.1484, 0.856, 0.1869], ["H", "2i", 0.157, 0.6022, 0.4315], ["H", "2i", 0.19, 0.8036, 0.5601], ["H", "2i", 0.2231, 0.3432, 0.2385], ["H", "2i", 0.2099, 0.3631, 0.9738], ["H", "2i", 0.2999, 0.9383, 0.9474], ["H", "2i", 0.3111, 0.214, 0.8651], ["H", "2i", 0.3258, 0.0435, 0.4556], ["H", "2i", 0.3792, 0.1181, 0.0864], ["H", "2i", 0.339, 0.1485, 0.3375], ["H", "2i", 0.4527, 0.0372, 0.7465], ["H", "2i", 0.4793, 0.7876, 0.498]], "relaxed_in": "r²SCAN+rVV10", "starting_structure": "a measured one from the Crystallography Open Database"}, "ground_state": {"method": "r²SCAN+rVV10", "program": "our DFT code", "energy_above_hull_meV_per_atom": 178, "magnetic_order": "none"}, "notes_on_the_results": {"notes": ["The remaining notes are on the crystal's structure and ground state.", "Its volume ends 6% smaller than in the measured structure from which it began. The calculation leaves out thermal and zero-point expansion."]}, "run_times": {"this_property": ["Our DFT code, r²SCAN+rVV10 single point with Bader charges (77 atoms, 72 k-points): 43 s on 16 vCPUs (AMD EPYC)."]}}